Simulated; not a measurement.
{"series": "Knocking atoms off bare W(110), then modified (added O: 24 in the cell, or 28.3 per nm²), along the normal", "what_changes": "the kicked atoms", "about": "These values are gathered from the members' own records, and the series may have further members that aren't given here. A pair of members is compared in the methods that have both. The methods disagree on it if two put it in opposite orders, each by more than any stated margin, and it's otherwise too close to tell if one is within that margin. Signs are counted likewise. A percentage is null where the mean size is within the margin. Agreement between methods doesn't show that they're right.", "quantities": [{"quantity": "the least kick that takes it off, in eV", "methods_and_checks": ["Molecular dynamics in r²SCAN in VASP, on few k-points, with each threshold found to within 3%. Where surfaces are compared, each has one site, chosen for its few bonds to the host, and beside a foreign atom if any is. It needn't be the easiest site. A group's atoms all get the same velocity, and the threshold for a recoil of just one of them could be quite different. A sample was searched again in other functionals. Three thresholds in r²SCAN were checked against electron-beam damage. A threshold's largest part is the energy to free an atom, which was checked by 24 elements' cohesive energies, without zero-point or spin–orbit terms. In r²SCAN those are a mean of 0.36 eV (6%) off, and the differences between elements 0.51 eV (25%), of which 94% have the right sign. The three thresholds meet the marks that were set beforehand, but those differences miss theirs, of 20%, so a comparison between elemental solids is rough."], "members": [{"member": "O from atom 73, with 1 bond to W", "note": "After a weaker kick it comes back while moving fast sideways, and might then bounce off. Its own record lists doubts.", "r²SCAN": 9.21}, {"member": "WO from atom 39, with 9 bonds to O and W", "note": "WO₃ leaves.", "r²SCAN": 17.1}]}, {"quantity": "the frozen removal energy, in eV", "methods_and_checks": ["In VASP, on few k-points. The energy to take the kicked atoms far away with every atom frozen, theirs and the slab's, as single points on the r²SCAN structure. The slab and the free atoms are each neutral, and each the lowest that a few starting spins led to. The other methods start from r²SCAN's electronic states, and only rVV10 has long-range dispersion. Nothing relaxes, so it's more than a desorption energy. It can't be measured."], "members": [{"member": "O from atom 73, with 1 bond to W", "note": "Its own record lists doubts.", "r²SCAN": 7.58, "r²SCAN+rVV10": 7.65, "PBEsol": 8.22, "RPBE": 7.36}, {"member": "WO from atom 39, with 9 bonds to O and W", "r²SCAN": 16.25, "r²SCAN+rVV10": 16.65, "PBEsol": 16.14, "RPBE": 13.93}], "agreement": {"margin": 0.1, "all methods": {"on_each_member's_sign": {"agree": 2, "disagree": 0}, "on_each_pair's_order": {"agree": 1, "disagree": 0}}, "r²SCAN+rVV10 against r²SCAN": {"on_each_member's_sign": {"agree": 2, "disagree": 0}, "on_each_pair's_order": {"agree": 1, "disagree": 0}, "mean_difference": 0.235, "mean_absolute_difference_as_percent_of_the_mean_size": 2.0, "mean_absolute_difference_in_changes_between_members_as_percent_of_their_mean_size": 3.8}, "PBEsol against r²SCAN": {"on_each_member's_sign": {"agree": 2, "disagree": 0}, "on_each_pair's_order": {"agree": 1, "disagree": 0}, "mean_difference": 0.265, "mean_absolute_difference_as_percent_of_the_mean_size": 3.1, "mean_absolute_difference_in_changes_between_members_as_percent_of_their_mean_size": 8.7}, "RPBE against r²SCAN": {"on_each_member's_sign": {"agree": 2, "disagree": 0}, "on_each_pair's_order": {"agree": 1, "disagree": 0}, "mean_difference": -1.27, "mean_absolute_difference_as_percent_of_the_mean_size": 10.7, "mean_absolute_difference_in_changes_between_members_as_percent_of_their_mean_size": 24.2}}}]}